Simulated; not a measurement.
{"formula": "Ti2GaC", "space_group": "P6_3/mmc", "property": "thermal expansion", "method": {"name": "the quasi-harmonic approximation to first order (Grüneisen's relation), by finite displacements in r²SCAN", "program": "The DFT code for the forces and stresses, with our own scripts for the phonons and their sums", "known_error": "In our test of r²SCAN on 24 metals, mostly elements, the mean coefficient near 300 K was typically 10% from the measured one, and nine in ten were within 27%, while along an axis r²SCAN and PBEsol differed by up to 7 × 10⁻⁶/K in seven metals, and by 17 in a layered one."}, "notes": ["The phonons are frozen waves at 4 special wavevectors, in supercells of up to 32 atoms, with the crystal pulled and pushed by up to 0.8%.", "The modes and the stiffness are kept as at 0 K, so above 300 K a real crystal's coefficient usually rises further than these do.", "The full quasi-harmonic approximation, which lets the crystal soften as it swells and here, as a simplification, takes each frequency as a straight line in the strain, is no surer than the first order.", "In our test, a finer set of wavevectors typically moved the Grüneisen parameter of a group of modes by under 0.1, but by up to 0.4, and its mean frequency by up to 6%.", "The listed modes are at the volume of 0 K, and their Grüneisen parameters are for pressure from all sides. A single mode's is less sure than a group's, above all at a low frequency.", "In a metal the axes are much less sure than their mean.", "Left out are defects, melting and other changes of phase, and any anharmonicity beyond the modes' shift with strain.", "A mean coefficient is over the directions, and at one temperature unless a range is named. The bulk moduli are Reuss's bound. Those at 0 and 300 K are the static lattice's at those temperatures' volumes, so they have only the softening that comes from swelling. The modes are grouped by frequency, and their Grüneisen parameters are weighted by heat capacity. Those, the thermal pressures and any compliances are at the volume of 0 K with zero-point motion, and the mean coefficient is the thermal pressure over three times the modulus there.", "Wavevectors q are in the reciprocal axes of the conventional cell."], "structure": {"cell": {"a": 3.068, "c": 13.357}, "sites": [["Ti", "4f", "1/3", "2/3", 0.5855], ["Ga", "2c", "1/3", "2/3", 0.25], ["C", "2a", 0, 0, 0]], "relaxed_in": "r²SCAN", "starting_structure": "a calculated one from the Materials Project"}, "values": {"mean_linear_expansion_at_300_K_1e-6_per_K": 7.5, "expansion_by_axis_at_300_K_1e-6_per_K": {"a": 7.4, "b": 7.4, "c": 7.7}, "thermal_pressure_by_axis_at_300_K_MPa_per_K": {"a": 3.4, "b": 3.4, "c": 3.2}, "compliances_at_0_K_per_TPa": {"S11 + S12": 2.78, "S13": -0.65, "S33": 3.83}, "mean_linear_expansion_by_temperature_1e-6_per_K": {"100 K": 3.8, "200 K": 6.3, "300 K": 7.5, "400 K": 8.0, "500 K": 8.4, "700 K": 8.7, "1000 K": 8.9, "1300 K": 9.0}, "mean_linear_expansion_from_300_to_1000_K_1e-6_per_K": 8.5, "fully_quasi_harmonic_expansion_at_300_K_1e-6_per_K": 7.7, "mean_gruneisen_parameter_at_300_K": 1.35, "mean_frequency_by_third_of_the_modes_cm-1": {"lowest": 136, "middle": 278, "highest": 559}, "gruneisen_parameter_by_third_of_the_modes": {"lowest": 1.7, "middle": 1.2, "highest": 1.1}, "part_of_mean_expansion_by_third_of_the_modes_1e-6_per_K": {"lowest": 3.6, "middle": 2.4, "highest": 1.4}, "thermal_pressure_at_300_K_MPa_per_K": 3.3, "zero_point_swelling_percent_of_volume": 0.56, "volume_at_300_K_Å3_per_atom": 13.74, "density_at_300_K_g_per_cm3": 5.36, "static_bulk_modulus_GPa": 150, "bulk_modulus_at_0_K_GPa": 147, "bulk_modulus_at_300_K_GPa": 145, "heat_capacity_at_constant_pressure_at_300_K_J_per_K_mol_atoms": 20.3, "specific_heat_at_300_K_J_per_g_K": 0.458, "electrons_part_of_heat_capacity_J_per_K_mol_atoms": 0.2, "calculated_wavevectors": [{"at": "A", "percent_of_zone": 6.2, "modes_as_cm-1_and_gruneisen_parameter": [[54, 1.7], [54, 1.7], [54, 1.7], [54, 1.7], [88, 1.8], [88, 1.8], [119, 2.1], [119, 2.1], [119, 2.1], [119, 2.1], [219, 1.97], [219, 1.97], [261, 1.05], [261, 1.05], [261, 1.05], [261, 1.05], [375, 1.02], [375, 1.02], [596, 0.95], [596, 0.95], [641, 0.97], [641, 0.97], [641, 0.97], [641, 0.97]]}, {"at": "q = (1/4, 0, 1/2)", "percent_of_zone": 37.5, "modes_as_cm-1_and_gruneisen_parameter": [[90, 1.9], [90, 1.9], [100, 1.2], [100, 1.2], [155, 1.6], [155, 1.6], [185, 1.25], [185, 1.25], [207, 1.55], [207, 1.55], [251, 1.53], [251, 1.53], [270, 1.08], [270, 1.08], [307, 1.16], [307, 1.16], [357, 1.05], [357, 1.05], [589, 1.02], [589, 1.02], [644, 1.03], [644, 1.03], [644, 0.97], [644, 0.97]]}, {"at": "L", "percent_of_zone": 18.8, "modes_as_cm-1_and_gruneisen_parameter": [[79, 2.4], [79, 2.4], [104, 1.8], [104, 1.8], [179, 1.57], [179, 1.57], [255, 1.38], [255, 1.38], [262, 1.31], [262, 1.31], [265, 0.96], [265, 0.96], [278, 1.48], [278, 1.48], [322, 0.98], [322, 0.98], [362, 1.22], [362, 1.22], [566, 1.06], [566, 1.06], [643, 1.0], [643, 1.0], [674, 1.06], [674, 1.06]]}, {"at": "q = (1/4, 1/4, 1/2)", "percent_of_zone": 37.5, "modes_as_cm-1_and_gruneisen_parameter": [[96, 1.5], [96, 1.5], [110, 2.0], [110, 2.0], [179, 1.64], [179, 1.64], [241, 1.13], [241, 1.13], [258, 1.45], [258, 1.45], [280, 1.57], [280, 1.57], [308, 0.91], [308, 0.91], [319, 1.12], [319, 1.12], [347, 1.11], [347, 1.11], [568, 1.06], [568, 1.06], [654, 0.98], [654, 0.98], [667, 1.04], [667, 1.04]]}]}, "ground_state": {"method": "r²SCAN", "program": "dft", "energy_above_hull_meV_per_atom": 0, "magnetic_order": "none"}, "notes_on_the_results": {"notes": ["The wavevectors were chosen by the learned potentials PET-OMAD and PET-MAD, which give 7.3 and 4.4 × 10⁻⁶/K for the mean coefficient, on structures that the potentials relaxed and DFT didn't. In our tests such a set typically missed a denser one's mean coefficient by 1%, and one time in ten by 4%, and an axis by three times as much.", "No mode at these wavevectors has a negative Grüneisen parameter.", "In DFT the crystal has no imaginary mode at the wavevectors that were calculated for these numbers, near the volume that zero-point motion gives it. The electrons are smeared by 0.25 eV, which can hide an instability that comes from states near the Fermi level. The crystal is stable throughout the zone in the learned potentials PET-OMAD, PET-MAD and PET-OMat, on structures that the potentials relaxed and DFT didn't.", "A separate calculation of its harmonic spectrum, by frozen waves, found no imaginary mode at its own wavevectors."]}, "run_times": {"this_property": ["The learned potential PET-OMAD, relaxation, and quasi-harmonic phonons in supercells (8-atom unit cell): 2.5 min on 4 vCPUs (AMD EPYC).", "The learned potential PET-MAD, relaxation, and quasi-harmonic phonons in supercells (8-atom unit cell): 2.7 min on 4 vCPUs (AMD EPYC).", "The learned potential PET-OMat, relaxation, and quasi-harmonic phonons in supercells (8-atom unit cell): 2.0 min on 4 vCPUs (AMD EPYC).", "r²SCAN single point, 12 runs (8 atoms, 1,024 k-points): 8 to 31 s each on 4 vCPUs, summing to 3.5 min.", "r²SCAN single point, 52 runs: from 21 s (16 atoms, 132 k-points) to 87 s (32 atoms, 72 k-points) on 16 vCPUs (AMD EPYC), summing to 41 min.", "Together these used 12 vCPU-hours."]}}